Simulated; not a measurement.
{"formula": "BaW2TeO9", "space_group": "P2_1", "property": "lattice thermal conductivity", "of": {"temperature_K": 600}, "method": {"name": "the phonons' Boltzmann equation with three-phonon, four-phonon and isotope scattering, and wave-like tunnelling between branches, on forces from r²SCAN", "program": "The DFT code, phono3py 4.13 and FourPhonon 1.3, with our own scripts for the force constants", "known_error": "In our test of r²SCAN near 300 K on 7 crystals with such strongly damped phonons, it was typically a factor of 1.4 from the measured value, and mostly too low."}, "notes": ["The conductivity is a mean over directions, for the perfect lattice as it is at 0 K, whether or not that survives to this temperature.", "The force constants were fitted to the forces in 142 randomly displaced supercells, with Born charges found by perturbation theory with r²SCAN.", "The strongest bonds set the cubic forces' share, which says little of a loosely held atom.", "The carriers' medians are weighted by the heat that each mode carries, and that of the free path needn't be the product of the other two. These medians follow whichever modes still carry the heat, so more scattering can raise them.", "Branches are counted from the lowest at each wavevector.", "The phonons' mesh has 175 wavevectors, and a listed mode's share of the heat is that of all its equivalent wavevectors together. The modes nearest Γ also stand for the longer waves that the mesh misses, so their shares, and those of the lowest frequencies, depend on the mesh. The four-phonon rates are sampled at random, so the lifetime and share of a mode that is scattered mostly that way can be far off.", "Tunnelling between branches is in the conductivity, and is left out of the shares of the heat and of the medians.", "An element's sites are numbered in the order in which the structure lists them.", "Wavevectors q are in the reciprocal axes of the conventional cell.", "The values leave out spin–orbit coupling.", "The remaining notes are on the crystal's structure and ground state.", "A real form can lie above another if it is made at high pressure or temperature. DFT can also misrank two forms, as r²SCAN puts rutile above anatase, and hcp Co above bcc.", "In a wide-gap oxide of Ti, V, Nb, Ta, Mo or W, the gap in r²SCAN is typically 0 to 15% below the measured edge of absorption, by our tests."], "caution": "Some of these results are doubtful; see the notes after them.", "structure": {"cell": {"a": 5.518, "b": 7.471, "c": 8.914, "beta": 90.38}, "sites": [["Ba", "2a", 0.2339, 0, 0.4372], ["W", "2a", 0.2797, 0.5201, 0.2638], ["W", "2a", 0.2777, 0.6985, 0.8243], ["Te", "2a", 0.1231, 0.2588, 0.9134], ["O", "2a", 0.0117, 0.144, 0.7037], ["O", "2a", 0.0399, 0.4813, 0.8289], ["O", "2a", 0.0494, 0.3413, 0.1254], ["O", "2a", 0.2074, 0.6779, 0.0564], ["O", "2a", 0.2123, 0.7195, 0.6314], ["O", "2a", 0.2692, 0.3719, 0.416], ["O", "2a", 0.4668, 0.9047, 0.8562], ["O", "2a", 0.4826, 0.0463, 0.1712], ["O", "2a", 0.478, 0.6844, 0.3334]], "relaxed_in": "r²SCAN", "starting_structure": "a measured one from the Crystallography Open Database"}, "values": {"conductivity_W_per_m_K": 0.93, "conductivity_by_axis_W_per_m_K": {"a": 0.93, "b": 1.1, "c": 0.77}, "isotopically_pure_conductivity_W_per_m_K": 0.93, "conductivity_in_100_nm_grains_W_per_m_K": 0.89, "conductivity_by_axis_within_one_100_nm_grain_W_per_m_K": {"a": 0.9, "b": 1.1, "c": 0.72}, "frequency_below_which_heat_is_carried_in_100_nm_grains_cm-1": {"50%": 42, "90%": 392}, "percent_of_heat_by_the_lowest_three_branches_in_100_nm_grains": 55, "lattice_thermal_diffusivity_mm2_per_s": 0.35, "isochoric_heat_capacity_MJ_per_m3_K": 2.68, "heat_carriers": {"median_free_path_nm": 3.7, "median_speed_km_per_s": 1.8, "median_lifetime_ps": 2.3, "percent_of_heat_capacity_that_carries_half_the_heat": 0.75}, "frequency_below_which_heat_is_carried_cm-1": {"50%": 40, "90%": 376}, "percent_of_heat_by_frequency_cm-1": {"0 to 100": 78, "100 to 200": 4, "200 to 300": 5, "300 to 400": 5, "400 to 500": 2, "500 to 600": 1, "600 to 700": 2, "over 700": 4}, "percent_of_heat_by_branch": {"1": 19, "2": 24, "3": 16, "4": 2, "5": 3, "6": 3, "7 to 78": 33}, "modes_that_carry_the_most_heat": [{"branch": 3, "at": "q = (0, 0, 1/5)", "equivalent_wavevectors": 2, "frequency_cm-1": 30, "speed_km_per_s": 3.8, "lifetime_ps": 7.5, "percent_of_heat": 5.4}, {"branch": 2, "at": "q = (0, 0, 1/5)", "equivalent_wavevectors": 2, "frequency_cm-1": 18, "speed_km_per_s": 2.3, "lifetime_ps": 14, "percent_of_heat": 3.7}, {"branch": 2, "at": "q = (0, 1/5, 0)", "equivalent_wavevectors": 2, "frequency_cm-1": 21, "speed_km_per_s": 2.3, "lifetime_ps": 11, "percent_of_heat": 3.7}, {"branch": 1, "at": "q = (0, 1/5, 0)", "equivalent_wavevectors": 2, "frequency_cm-1": 18, "speed_km_per_s": 1.9, "lifetime_ps": 12, "percent_of_heat": 2.8}, {"branch": 3, "at": "q = (1/7, 0, 0)", "equivalent_wavevectors": 2, "frequency_cm-1": 30, "speed_km_per_s": 3.2, "lifetime_ps": 4.5, "percent_of_heat": 2.8}, {"branch": 2, "at": "q = (0, 1/5, 1/5)", "equivalent_wavevectors": 4, "frequency_cm-1": 26, "speed_km_per_s": 2.1, "lifetime_ps": 5.5, "percent_of_heat": 2.4}, {"branch": 1, "at": "q = (1/7, 1/5, 0)", "equivalent_wavevectors": 4, "frequency_cm-1": 27, "speed_km_per_s": 2.1, "lifetime_ps": 4.8, "percent_of_heat": 2.2}, {"branch": 2, "at": "q = (1/7, 0, 0)", "equivalent_wavevectors": 2, "frequency_cm-1": 19, "speed_km_per_s": 2.2, "lifetime_ps": 7.2, "percent_of_heat": 2.1}], "heat_capacity_weighted_anharmonic_linewidth_percent_of_frequency": 6.7, "cubic_forces_at_classical_thermal_displacements_percent_of_harmonic": 20, "four_phonon_percent_of_heat_carrying_phonons_scattering": 21, "tunnelling_percent_of_conductivity": 56}, "ground_state": {"method": "r²SCAN", "program": "dft", "energy_above_hull_meV_per_atom": 8, "magnetic_order": "none"}, "notes_on_the_results": {"notes": ["The conductivity would be 13% higher without four-phonon scattering, and unchanged in the relaxation-time approximation.", "Our own correction for the longest sound waves, which phono3py's mesh samples poorly, gives 7% of the conductivity.", "The grains' walls are taken to scatter every phonon. The conductivity in grains includes 0.52 W/(m K) of tunnelling, which was calculated again with the walls' scattering added to the modes' widths. The values by axis within one grain include tunnelling.", "Tunnelling isn't calculated again for the mean values without four-phonon scattering and with one isotope of each element, but is held at 0.52 W/(m K).", "By the fitted force constants, the lowest optical mode at Γ is 44 cm⁻¹, with 46% of its kinetic energy on Ba, 27% on W (22% on W2), 15% on O and 12% on Te; and the lowest mode of the waves that double the cell, at q = (0, 0, 1/2), is 31 cm⁻¹, moving the atoms mostly along a, with 53% of its kinetic energy on W (32% on W2 and 21% on W1), 23% on O and 20% on Te. Under 40 cm⁻¹ the fit can be off by tens of cm⁻¹, and can hide a weak instability. A mode can be low because its atoms are heavy, so these shares needn't show which atom is held most loosely.", "At 600 K its phonons are strongly damped. Heat then also shifts their frequencies, which is left out, and can change the value by a third or more.", "A separate calculation of its harmonic spectrum, by frozen waves, found no imaginary mode at its own wavevectors.", "The remaining notes are on the crystal's structure and ground state.", "The crystal lies 8 meV per atom above another structure of this formula, in space group Pnma."]}, "run_times": {"this_property": ["Drawing of randomly displaced supercells: 4 s on 4 vCPUs (AMD EPYC).", "r²SCAN single point, 146 runs: from 10 s (104 atoms, 2 k-points) to 48 s (130 atoms, 6 k-points) on 16 vCPUs (AMD EPYC), summing to 52 min.", "r²SCAN DFPT permittivity and Born charges with their ground state (26 atoms, 24 k-points, further k-points of its own for the field's response): 21 s on 16 vCPUs (AMD EPYC).", "phono3py and FourPhonon, phonon Boltzmann transport with three-phonon scattering and randomly sampled four-phonon processes, after a fit of force constants to given forces (26 atoms, 175 three-phonon q-points): 18 min on 16 vCPUs (AMD EPYC).", "Together these used 19 vCPU-hours."]}}